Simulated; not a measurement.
{"property": "XPS core-level shifts at a defect", "host": "wurtzite AlN", "formula": "AlN", "space_group": "P6_3mc", "defect": "Ga on a site of Al next to Si on a site of Al", "symbol": "Ga_Al–Si_Al(+1)", "charge": 1, "series": ["Core-level shifts of Ga in wurtzite AlN", "Core-level shifts of Si in wurtzite AlN", "Core-level shifts of the host's atoms around a guest on a site of Al next to Si on a site of Al in wurtzite AlN"], "method": "Every value is calculated by DFT, and not measured, in the plane-wave PAW program VASP 6.6.1. The cell has 160 sites, on a lattice from r²SCAN in our DFT code, with one mean-value k-point, a cutoff of 410 eV, a finer grid for the density than usual and the PAW files Al_GW, Ga_d_GW, N and Si_GW. The start is the lowest state of this charge in an earlier search of many sites, shapes and spins, in r²SCAN and HSE06. Its relaxation is in the meta-GGA r²SCAN, as a closed shell. That state's bonds, charges and core levels are used to choose at most three atoms, within 5.5 Å of the defect. On that structure, r²SCAN, the screened hybrid HSE06 and the GGA PBEsol give each one's binding energy as the difference of two total energies (ΔSCF), without and with a whole core hole. Its electron leaves the cell, the valence electrons relax, and the atoms and the other core electrons are held. The hole has no spin, and there is no spin–orbit coupling. Such an energy holds a constant of the PAW file, so only its shift is given, from a reference in the same supercell. Our own code aligns each cell with the perfect one by its far atoms' core levels, and takes out the potential of a charged defect's images, as Kumagai and Oba's point charges (Phys. Rev. B 89, 195205) in the crystal's calculated static permittivity. Bader charges are from critic2, with the smooth valence density summed in the whole density's basins, so they can differ from all-electron ones. The warm-ups start from neutral atoms' density, which in a charged cell draws a harmless warning from VASP's mixer (BRMIX).", "definitions": "A positive shift is to a higher binding energy. It's that between two peaks of one sample, with one Fermi level, in the limit of few defects. A defect that moves the Fermi level also moves all the peaks together, which isn't counted. A charged defect's own potential is counted, with no screening by free carriers or by a nearby defect of the other sign. The initial-state part is from the Kohn–Sham core level in the ground state, and the screening part is the rest, which is negative where the electrons screen the hole better than at the reference. The final state is the one that an SCF with a closed shell reached, and there are no satellites, widths or intensities. Few atoms lie beside a dilute defect, so a shift doesn't show that its peak could be seen. A small v is a vacancy.", "lab_check": "This method missed its lab check, whose mark was a mean miss of 25%. On 36 shifts of a host's atom with one or two known bonds changed, r²SCAN's mean miss was 0.63 eV, or 56% of the measured shifts' mean size (59% in HSE06 and 52% in PBEsol). Of the 34 that were measured at 0.3 eV or more, it gave 33 the right sign and 1 almost no shift, but it gave the smaller shift of Si–H in silicon the wrong sign. All are lines of O, C, Si, Ge or As, so no metal's line was checked, and none was measured at a lone defect in a bulk crystal. They are of the same bond at a surface, at an interface or in a film, where its strain, screening and charge differ. Our shift was too large in 13 of the 14 where our defect was charged (mostly O–H), and too small in 15 of the 22 where it was neutral. On 6 shifts between two forms of a guest, mostly in heavily doped or implanted samples, r²SCAN's mean miss was 2.55 eV (89%), with every sign right. Most of that miss is from two shifts in SiO₂ between forms of opposite charge, which it made about 2.5 times too large.", "known_error": "In our tests in r²SCAN, a cell about twice as large moved 35 shifts at 16 charged defects by a mean 0.02 eV (1.5% of their mean size) and at most 0.08, and 12 shifts at 6 neutral ones by a mean 0.04 eV (6%) and at most 0.15, at a deep defect in silicon. A cutoff of 600 eV with harder PAW files for the light elements moved 20 shifts by a mean 0.01 eV (0.7%). Like atoms' core levels in the perfect cells differ by up to 0.04 eV, and mostly by under 0.01, so a shift of under 0.1 eV means little. Searching 61 defects again, with three times the random moves, found a lower state at 7 of their 183 stable charges (4%).", "notes": ["In our tests on a few gas molecules, the frozen core of this PAW file for Si made Si 2p shifts about 10% larger than all-electron ΔSCF's in PySCF with bonds to F or Cl, and about 20% with bonds to O."], "lines": [{"line": "Ga 2p", "atom": "Ga1", "which": "the defect's own Ga", "neighbours_in_r²SCAN": "4 N at 1.93 to 2.00 Å", "Bader_charge_in_r²SCAN_e": 1.6, "against": "the line of Ga_Al(0) in the same crystal", "shift_eV": {"r²SCAN": 0.6, "HSE06": 0.61, "PBEsol": 0.59}, "agreement_between_methods": "The three methods agree on the sign. They span 0.02 eV, or 3% of their mean size.", "parts_in_r²SCAN_eV": {"initial_state": 0.61, "screening": -0.01}, "alignment_and_images_included_in_r²SCAN_eV": 0.41, "reference_sites_in_r²SCAN": [{"neighbours": "4 N at 1.94 to 1.95 Å", "Bader_charge_e": 1.6}]}, {"line": "Si 2p", "atom": "Si2", "which": "the defect's own Si", "neighbours_in_r²SCAN": "4 N at 1.77 to 1.78 Å", "Bader_charge_in_r²SCAN_e": 3.05, "against": "the line of Si_Al(+1) in the same crystal", "shift_eV": {"r²SCAN": -0.05, "HSE06": -0.05, "PBEsol": -0.05}, "agreement_between_methods": "The three methods agree that it's within 0.1 eV of zero. They span 0.00 eV.", "parts_in_r²SCAN_eV": {"initial_state": -0.05, "screening": 0.0}, "alignment_and_images_included_in_r²SCAN_eV": 0.0, "reference_sites_in_r²SCAN": [{"neighbours": "4 N at 1.78 Å", "Bader_charge_e": 3.05}]}, {"line": "N 1s", "atom": "N3", "which": "the N whose bonds the defect changes most, or one of several such, which is on or near a site of its own, 1.8 Å from the nearest part of the defect", "neighbours_in_r²SCAN": "1 Si at 1.77 Å, 2 Al at 1.93 to 1.94 Å and 1 Ga at 2.00 Å", "Bader_charge_in_r²SCAN_e": -2.22, "against": "the line of N in the perfect crystal", "shift_eV": {"r²SCAN": 1.22, "HSE06": 1.24, "PBEsol": 1.2}, "agreement_between_methods": "The three methods agree on the sign. They span 0.04 eV, or 3% of their mean size.", "parts_in_r²SCAN_eV": {"initial_state": 1.38, "screening": -0.16}, "alignment_and_images_included_in_r²SCAN_eV": 0.42, "reference_sites_in_r²SCAN": [{"neighbours": "4 Al at 1.89 to 1.90 Å", "Bader_charge_e": -2.41}]}], "structure_in_r²SCAN": {"shape": "One Ga lies on a 4-fold site of Al, with 4 N at 1.93 to 2.00 Å. One Si lies on a 4-fold site of Al, with 4 N at 1.77 to 1.78 Å. Those two atoms are 3.12 Å apart.", "largest_force_eV_per_Å": 0.03, "triplet_above_the_closed_shell_at_this_structure_and_k_point_eV": 5.61, "nearest_and_most_shifted_atoms": {"columns": "atom, x, y and z (Å from the defect's middle), Bader charge (e), and initial-state shift (eV; Al 2p, Ga 2p, N 1s and Si 2p) from its own site in the perfect crystal, or for one of the defect's own atoms from its reference", "rows": ["Ga1 0.788 1.347 0.004 +1.60 +0.61", "Si2 -0.788 -1.347 -0.004 +3.05 -0.05", "N3 -0.823 0.322 -0.589 -2.22 +1.38", "N4 -2.245 -2.187 -0.569 -2.39 +1.23", "N5 0.676 -2.179 -0.570 -2.39 +1.27", "N6 -0.782 -1.339 1.778 -2.39 +1.21", "N7 2.367 0.432 -0.622 -2.20 +0.63", "N8 0.764 3.176 -0.619 -2.20 +0.63", "N9 0.771 1.347 1.948 -2.21 +0.66", "Al10 -2.349 -2.244 2.471 +2.41 +0.58", "Al11 0.785 -2.242 2.473 +2.41 +0.60", "Al12 2.337 0.453 2.499 +2.41 +0.35", "Al13 -0.789 0.466 2.486 +2.41 +0.58", "Al14 -2.324 -2.230 -2.522 +2.41 +0.57", "Al15 0.772 3.157 2.497 +2.41 +0.31", "N16 0.766 1.346 -3.079 -2.41 +0.43", "Al17 -3.893 -1.323 -0.004 +2.41 +0.61"]}, "references": {"Ga_Al(0)": "One Ga lies on a 4-fold site of Al, with 4 N at 1.94 to 1.95 Å.", "Si_Al(+1)": "One Si lies on a 4-fold site of Al, with 4 N at 1.78 Å."}, "primitive_cell_Å": ["3.1071 0.0000 0.0000", "-1.5536 2.6908 0.0000", "0.0000 0.0000 4.9789"], "supercell_matrix": [[-4, 0, 0], [1, -2, 2], [2, 5, 0]], "nearest_image_Å": 12.4}, "run_times": ["r²SCAN relaxation in VASP, with core levels and a triplet's single point, 3 runs (160 atoms): 284 to 936 s each on 16 vCPUs (AMD EPYC).", "r²SCAN relaxation of the perfect cell in VASP, with core levels (160 atoms): 212 s on 16 vCPUs (AMD EPYC).", "r²SCAN single point in VASP, and its Bader charges in critic2, 4 runs (160 atoms): 374 to 791 s each on 16 vCPUs (AMD EPYC, Intel Xeon).", "r²SCAN single points without a core hole and with each, in VASP, from a semilocal warm-up, 4 runs (160 atoms): 265 to 884 s each on 16 vCPUs (AMD EPYC, Intel Xeon).", "HSE06 single point without a core hole, in VASP, from a semilocal warm-up, 4 runs (160 atoms): 625 to 895 s each on 16 vCPUs (AMD EPYC, Intel Xeon).", "HSE06 single point with a core hole, in VASP, from a semilocal warm-up, 6 runs (160 atoms): 332 to 743 s each on 16 vCPUs (AMD EPYC, Intel Xeon).", "PBEsol single points without a core hole and with each, in VASP, from a semilocal warm-up, 4 runs (160 atoms): 110 to 464 s each on 16 vCPUs (AMD EPYC).", "PBEsol single point without a core hole, in VASP, from a semilocal warm-up (160 atoms): 184 s on 16 vCPUs (AMD EPYC)."]}